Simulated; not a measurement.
{"formula": "CuHfF6", "space_group": "C2/m", "property": "altermagnetism and spin splitting", "method": {"name": "r²SCAN+U (U = 3 eV on Cu)", "program": "dft", "known_error": "Its classing of a given order agreed with a second analysis for all 137 antiferromagnets in our tests, so it is as sure as the calculated order and structure."}, "notes": ["In the calculated order, spins are parallel out to 5.50 Å, and opposed in all of the Cu–Cu pairs at 5.57 Å and in half at 5.60 Å. The real crystal's pattern can be another.", "The values leave out spin–orbit coupling.", "The remaining notes are on the crystal's structure and ground state.", "In our tests on five chlorides and bromides, the gap in r²SCAN with a U was up to 1.5 eV too narrow. We have tested no fluoride, whose gap may be several eV too narrow.", "r²SCAN+U can choose the wrong magnetic order, or give one to a crystal that really has none."], "structure": {"cell": {"a": 7.701, "b": 8.138, "c": 5.502, "beta": 133.75}, "sites": [["Cu", "2a", 0, 0, 0], ["Hf", "2b", 0, 0.5, 0], ["F", "4g", 0, 0.2558, 0], ["F", "4i", 0.1966, 0, 0.9083], ["F", "4i", 0.3008, 0, 0.5062]], "relaxed_in": "r²SCAN+U (U = 3 eV on Cu)", "starting_structure": "a calculated one, made by putting other elements into a structure from the Materials Project or the Crystallography Open Database and relaxing it with the learned potential PET-OMat"}, "values": {"is_altermagnet": false, "largest_spin_moment_within_a_sphere_μB": 0.85}, "ground_state": {"method": "r²SCAN+U", "program": "dft", "energy_above_hull_meV_per_atom": 37, "magnetic_order": "antiferromagnetic"}, "notes_on_the_results": {"notes": ["It isn't an altermagnet, since a translation takes one spin's atoms to the other's, which makes the two spins' bands the same at every k-point. None of the orders that were searched is one."]}}